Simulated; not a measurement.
{"formula": "MnTiO3", "space_group": "R-3", "property": "the optical frequencies, with the atoms that move in each", "method": {"name": "lattice dynamics at Γ, starting from the crystal as relaxed in revTPSS", "program": "VASP 6.6.1", "run_in": "revTPSS", "as_run": ["VASP calculated the vibrations at Γ from displacements in revTPSS, for the relaxed crystal, in its magnetic order."], "in_general": "The harmonic frequencies at the zone centre of the primitive cell are calculated in the ground state's own method and magnetic order, for a metal or an insulator. They leave out the longitudinal shift, anharmonicity and the rest of the zone, so they can't show that a crystal is stable. Against 15 or more crystals' measurements, r²SCAN's and HSE06's highest frequency was typically 2 or 3% off, more if soft. Our DFT code gives the force constants, or VASP the forces on displaced atoms, from which our own scripts take them. The scripts impose the crystal's symmetry and the acoustic sum rule, and find the modes."}, "values": {"lowest_optical_vibration_at_Γ_in_cm⁻¹": 161, "highest_vibration_at_Γ_without_the_longitudinal_shift_in_cm⁻¹": 635}, "structure": {"cell": {"a": 5.118, "c": 14.189}, "sites": [["Mn", "6c", 0, 0, 0.1428], ["Ti", "6c", 0, 0, 0.3528], ["O", "18f", 0.0165, 0.3729, 0.9217]], "relaxed_in": "revTPSS", "starting_structure": "a measured one from the Crystallography Open Database"}, "notes_on_the_results": {"notes": ["VASP calculated the vibrations at Γ from displacements in revTPSS, for the relaxed crystal, in its magnetic order.", "Optical vibrations at Γ in cm⁻¹, each with the element that has the largest share of its kinetic energy: 161 (89% Mn), 186 (×2, 91% Mn), 209 (×2, 58% Mn), 217 (51% Mn), 230 (88% Ti), 252 (×2, 95% O), 283 (×2, 75% O), 325 (×2, 56% Ti), 349 (98% O), 349 (69% O), 395 (×2, 92% O), 446 (×2, 73% O), 464 (58% O), 465 (98% O), 496 (×2, 86% O), 577 (×2, 86% O), 615 (99% O), 635 (95% O). In a polar crystal these are the transverse frequencies.", "Each element's frequency in cm⁻¹, if one of its atoms moved in every primitive cell, all in step, with the other atoms held, as a root mean square over sites and directions: Mn 192, Ti 327 and O 424. The root mean square of all the frequencies at Γ, with the three acoustic ones as zero, is 370 cm⁻¹."]}, "run_times": {"this_calculation": ["VASP, revTPSS forces in one displaced cell for Γ phonons, 10 runs (10 atoms, 6×6×6 k-mesh, spin-polarised): 7.8 to 11 min each on 16 vCPUs, summing to 93 min."]}}